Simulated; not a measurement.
{"formula": "CuZn(OH)3Cl", "space_group": "P2_1/m", "property": "electric field gradients and quadrupole couplings", "method": {"name": "r²SCAN+U+rVV10 (U = 3 eV on Cu)", "program": "dft", "known_error": "In our tests on 74 crystals, none a known magnet or with a U, 83 quadrupole couplings lay typically 10% from the measured ones, but small ones can be far off, and in four salts with nearly degenerate d orbitals Fe's Mössbauer splittings were mostly 1.6 to 3 times too large."}, "notes": ["The gradients are for atoms at rest. Vzz is the tensor's principal value of largest size. A coupling is the size of eQVzz/h, for the isotope's tabulated quadrupole moment Q (Stone, IAEA, INDC(NDS)-0833, 2021). A site's number counts its element's sites in the structure's order.", "The gradients are those of the magnetic state, whose order, uneven filling of the orbitals or slight distortion can give a site a gradient or an asymmetry that the structure's symmetry forbids. Where it makes a site's atoms differ, the largest is given. An NQR line leaves out the hyperfine field of that order, which would split it.", "Our tests had no ²H. Where water or a CH₃, NH₃ or NH₄ group turns, a measured coupling is an average, and can be far smaller.", "The remaining notes are on the crystal's structure and ground state.", "In our tests on ten oxides and oxychlorides of divalent Cu, the gap in r²SCAN with a U missed measured ones by 0.4 eV on average, and was from 1.0 too narrow to 0.4 too wide.", "r²SCAN+U+rVV10 can choose the wrong magnetic order, or give one to a crystal that really has none."], "caution": "The crystal's structure or ground state is in some doubt; see the notes after the results.", "values": {"sites": {"Cu": {"Vzz_1e21_V_per_m2": -13.6, "asymmetry": 0.09, "Vzz_axis": "at 87° to its shortest bond (to O)", "isotope": "63Cu", "quadrupole_coupling_size_MHz": 72.4, "highest_NQR_line_MHz": 36.3}, "Zn": {"Vzz_1e21_V_per_m2": 5.24, "asymmetry": 0.41, "isotope": "67Zn", "quadrupole_coupling_size_MHz": 15.5, "highest_NQR_line_MHz": 4.49}, "O1": {"Vzz_1e21_V_per_m2": 10.2, "asymmetry": 0.27, "isotope": "17O", "quadrupole_coupling_size_MHz": 6.3, "highest_NQR_line_MHz": 1.86}, "O2": {"Vzz_1e21_V_per_m2": 10.1, "asymmetry": 0.28, "isotope": "17O", "quadrupole_coupling_size_MHz": 6.23, "highest_NQR_line_MHz": 1.84}, "H1": {"Vzz_1e21_V_per_m2": 4.1, "asymmetry": 0.01, "isotope": "2H", "quadrupole_coupling_size_MHz": 0.284, "highest_NQR_line_MHz": 0.214}, "H2": {"Vzz_1e21_V_per_m2": 4.03, "asymmetry": 0.02, "isotope": "2H", "quadrupole_coupling_size_MHz": 0.279, "highest_NQR_line_MHz": 0.21}, "Cl": {"Vzz_1e21_V_per_m2": 4.16, "asymmetry": 0.54, "isotope": "35Cl", "quadrupole_coupling_size_MHz": 8.22, "highest_NQR_line_MHz": 4.31}}}, "structure": {"cell": {"a": 5.466, "b": 6.338, "c": 5.64, "beta": 91.39}, "sites": [["Cu", "2a", 0, 0, 0], ["Zn", "2e", 0.4888, 0.25, 0.023], ["O", "2e", 0.1381, 0.25, 0.8446], ["O", "4f", 0.3218, 0.5165, 0.1568], ["H", "2e", 0.0994, 0.25, 0.6759], ["H", "4f", 0.3086, 0.5462, 0.3248], ["Cl", "2e", 0.8031, 0.25, 0.3544]], "relaxed_in": "r²SCAN+U+rVV10 (U = 3 eV on Cu)", "starting_structure": "a calculated one from the Materials Project"}, "ground_state": {"method": "r²SCAN+U+rVV10", "program": "dft", "energy_above_hull_meV_per_atom": 1, "magnetic_order": "antiferromagnetic"}, "notes_on_the_results": {"notes": ["Among the atoms of Cu, Vzz lies along 2 different directions.", "By Löwdin's projections, Cu's d orbitals hold 9.27 electrons, and dxy + dx²−y² − (dxz + dyz)/2 − dz² is −0.66, with z along the axis of Vzz. These counts move charge from anions to cations, so they compare only between sites with like neighbours, and to about 0.03 electron. A positive imbalance makes Vzz more positive, but uneven p orbitals, which aren't counted, often outweigh it.", "The remaining notes are on the crystal's structure and ground state.", "The electrons with a U may settle in several states, and this is the lowest that a search found in this cell."]}, "run_times": {"this_property": ["r²SCAN+U+rVV10 single point with electric field gradients (36 atoms, 96 k-points, spin-polarised): 33 s on 16 vCPUs (AMD EPYC).", "r²SCAN+U+rVV10 single point (36 atoms, 96 k-points, spin-polarised): 36 s on 16 vCPUs (AMD EPYC).", "Together these used 18 vCPU-minutes."]}}